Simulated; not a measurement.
{"formula": "Am4Ti4O9S4", "space_group": "Cm", "property": "relaxed structure and formation energy", "method": {"name": "r²SCAN", "program": "dft", "known_error": "On compounds of Pa to Cm in our tests, with or without rVV10, it missed over 50 measured formation enthalpies by 0.07 to 0.08 eV per atom and 147 volumes by 2.2% on average."}, "notes": ["DFT took every step of the relaxation. No distortion of lower symmetry was looked for, except any that an order of spins or orbitals brings, so the crystal may be unstable against one.", "The values with spin–orbit coupling rest on a further run, with no atom moved and the spins started along c. All the others leave it out. With Pa to Cm we haven't tested the coupling's effect on the formation energy against measurement, and it can differ much between functionals and between programs.", "The hull is built from a list of measured and predicted phases of these elements, in the same method. Most of those were relaxed by a learned potential and then loosely by DFT, which in a few left the potential's cell as it was.", "In our tests the cohesive energies of 22 transition metals missed by 0.4 eV per atom on average, and a compound carries its elements' errors in proportion.", "In our tests the cohesive energies of Th to Cm missed by up to 1 eV per atom.", "The density takes Am's mass number as 243.", "The states at the Fermi level are averaged over about 0.1 eV.", "A label such as Am1 counts that element's sites, in the structure's order.", "Our list of phases has no other structure of this formula, so none was compared.", "Nearly all the compounds of Am from which the hull is built are copies of like elements' compounds, so a missing competing phase is likelier than usual.", "A partly filled 5f shell has several states in r²SCAN, and a calculation can end in one that is up to 0.1 eV per atom above the lowest, with another gap and another ranking of the magnetic orders. In our tests against measurement, r²SCAN bound trivalent americium too weakly, by about 0.8 eV for each Am atom, and tetravalent by 0.4. So it can make americium divalent where it really isn't.", "The moments on americium are the spins alone, without the orbital moment. In trivalent americium, the usual kind, the orbital moment cancels the spin, so americium may really have no moment.", "Americium has no stable isotope, so this crystal is radioactive.", "r²SCAN puts the filled 5f levels of americium too high and the empty ones too low, which can close a gap.", "Without a U, r²SCAN can turn an insulating oxide or halide with moments into a metal.", "r²SCAN can give a metal moments that are too large, or that the real one lacks, and can choose the wrong order."], "caution": "Some of these results are doubtful; see the notes after them.", "values": {"formation_energy_eV_per_atom": -2.907, "energy_above_hull_meV_per_atom": 32, "cohesive_energy_eV_per_atom": 6.02, "band_gap_eV": 0.0, "states_at_fermi_level_per_eV_per_atom": 0.62, "unenhanced_sommerfeld_coefficient_mJ_per_K2_per_mol_of_atoms": 1.47, "density_g_per_cm3": 7.65, "volume_Å3_per_atom": 14.85, "magnetic_order": "antiferromagnetic", "kind_of_order_is_decided_in_this_method": false, "net_moment_μB_per_formula_unit": 0.0, "formation_energy_with_spin_orbit_eV_per_atom": -2.927, "band_gap_with_spin_orbit_eV": 0.0, "states_at_fermi_level_with_spin_orbit_per_eV_per_atom": 0.64, "dimensions_of_bonding": 3, "is_polar": true, "nearest_neighbours_Å": {"Ti–O": 1.81, "Am–O": 2.37, "Ti–S": 2.49}, "neighbours": {"Am1 and Am4": "6 O at 2.37 to 2.62 Å and 3 S at 2.88 to 3.12 Å", "Am2": "4 O (2 at 2.38, 1 at 2.42 and 1 at 2.54 Å) and 4 S (2 at 2.94 and 2 at 3.05 Å)", "Am3": "5 O at 2.43 to 2.72 Å and 4 S (2 at 2.94 and 2 at 2.99 Å)", "Ti1 and Ti2": "2 O at 1.85 to 1.88 Å (168 to 176° apart) and 4 S at 2.49 to 2.59 Å [TiO₂S₄ octahedron, uneven bonds, angles 85 to 97°]", "Ti3": "5 O at 1.81 to 2.14 Å, 1 Ti at 3.00 Å and 1 S at 3.03 Å [TiO₅S octahedron, uneven bonds, angles 74 to 116°]", "Ti4": "5 O at 1.83 to 2.14 Å and 1 S at 2.94 Å [TiO₅S octahedron, uneven bonds, angles 74 to 118°]", "O1 and O3": "2 Ti at 1.93 Å (147 to 148° apart) and 2 Am at 2.54 to 2.62 Å", "O2": "2 Ti at 1.85 and 1.86 Å (163° apart) and 1 Am at 2.72 Å", "O4, O5, O8 and O9": "1 Ti at 1.87 to 1.89 Å and 3 Am at 2.37 to 2.54 Å", "O6 and O7": "2 Ti (1 at 1.81 to 1.83 and 1 at 2.14 Å) (98° apart) and 2 Am at 2.51 to 2.52 Å", "S1 and S4": "2 Ti at 2.49 to 2.51 Å (95 to 96° apart) and 3 Am at 2.88 to 2.97 Å", "S2 and S3": "3 Ti (2 at 2.57 to 2.59 and 1 at 2.94 to 3.03 Å, the nearest two 91 to 92° apart) and 4 Am at 2.99 to 3.12 Å"}, "shortest_distances_of_other_pairs_Å": {"Am–Ti": 3.33, "Am–Am": 3.7}, "lowest_mixture_of_other_formulas": [{"formula": "TiO2", "space_group": "I4_1/amd", "share_of_atoms": 0.429, "formation_energy_eV_per_atom": -3.326, "structure_is_from": "the Materials Project"}, {"formula": "Am5S6", "space_group": "C2/m", "share_of_atoms": 0.262, "formation_energy_eV_per_atom": -2.189, "structure_is_by_analogy": true}, {"formula": "Am3Ti4O12", "space_group": "Pnma", "share_of_atoms": 0.226, "formation_energy_eV_per_atom": -3.368, "structure_is_by_analogy": true}, {"formula": "Am3S4", "space_group": "I-43d", "share_of_atoms": 0.083, "formation_energy_eV_per_atom": -2.149, "structure_is_by_analogy": true}], "energy_above_that_mixture_meV_per_atom": 32}, "structure": {"cell": {"a": 18.139, "b": 3.704, "c": 12.735, "beta": 133.21}, "sites": [["Am", "2a", 0, 0, 0], ["Am", "2a", 0.0162, 0, 0.4702], ["Am", "2a", 0.2901, 0, 0.1313], ["Am", "2a", 0.3181, 0, 0.6218], ["Ti", "2a", 0.0423, 0, 0.7761], ["Ti", "2a", 0.2765, 0, 0.8491], ["Ti", "2a", 0.5958, 0, 0.3465], ["Ti", "2a", 0.7225, 0, 0.2747], ["O", "2a", 0.1215, 0, 0.4059], ["O", "2a", 0.1702, 0, 0.8412], ["O", "2a", 0.1969, 0, 0.2178], ["O", "2a", 0.3894, 0, 0.8705], ["O", "2a", 0.4819, 0, 0.3255], ["O", "2a", 0.5697, 0, 0.1816], ["O", "2a", 0.7492, 0, 0.4419], ["O", "2a", 0.8329, 0, 0.2888], ["O", "2a", 0.9277, 0, 0.752], ["S", "2a", 0.4706, 0, 0.5988], ["S", "2a", 0.6129, 0, 0.967], ["S", "2a", 0.6989, 0, 0.6591], ["S", "2a", 0.8572, 0, 0.0313]], "relaxed_in": "r²SCAN", "before_relaxation": {"source": "a guess, made by putting other elements into another crystal's structure, with its cell estimated from like compounds, by learned potentials and a fit to DFT's volumes", "space_group": "Cm", "cell": {"a": 18.112, "b": 3.686, "c": 12.792, "beta": 133.89}, "sites": [["Am", "2a", 0, 0, 0], ["Am", "2a", 0.0153, 0, 0.4711], ["Am", "2a", 0.2896, 0, 0.1342], ["Am", "2a", 0.3136, 0, 0.6225], ["Ti", "2a", 0.04, 0, 0.7757], ["Ti", "2a", 0.2759, 0, 0.8524], ["Ti", "2a", 0.5917, 0, 0.3426], ["Ti", "2a", 0.721, 0, 0.277], ["O", "2a", 0.119, 0, 0.409], ["O", "2a", 0.1721, 0, 0.8509], ["O", "2a", 0.1954, 0, 0.2159], ["O", "2a", 0.3883, 0, 0.8698], ["O", "2a", 0.4768, 0, 0.3284], ["O", "2a", 0.5664, 0, 0.1753], ["O", "2a", 0.7472, 0, 0.4469], ["O", "2a", 0.8337, 0, 0.2862], ["O", "2a", 0.9234, 0, 0.7502], ["S", "2a", 0.4671, 0, 0.5947], ["S", "2a", 0.6119, 0, 0.969], ["S", "2a", 0.6954, 0, 0.6601], ["S", "2a", 0.8609, 0, 0.0408]]}}, "notes_on_the_results": {"notes": ["Through their 6 O and 3 S, Am1 and Am4 each share faces with 3 Am and 3 Ti, edges with 2 Am and 2 Ti, and corners with 4 Am and 4 Ti. Through its 4 O and 4 S, Am2 shares faces with 3 Am and 2 Ti, edges with 2 Am and 2 Ti, and corners with 4 Am and 5 Ti. Through its 5 O and 4 S, Am3 shares faces with 3 Am and 4 Ti, edges with 2 Am, and corners with 4 Am and 5 Ti. Through their 2 O and 4 S, Ti1 and Ti2 each share faces with 2 Am, edges with 3 Am and 2 Ti, and corners with 6 Am and 3 Ti (Ti–O/S–Ti 133 to 163°). Through their 5 O and 1 S, Ti3 and Ti4 each share faces with 4 Am, an edge with 1 Ti, and corners with 3 Am and 4 Ti (Ti–O/S–Ti 133 to 148°).", "The formation energy is relative to distorted double hcp Am (antiferromagnetic in r²SCAN, unlike the real metal), ω-Ti (lower in r²SCAN than its usual form), O₂ molecules and orthorhombic S₈.", "The TiO₂ in the mixture lies 14 meV per atom below its usual form, which is in space group P4_2/mnm (COD 9001681).", "The relaxed crystal is itself among the listed phases, one built by analogy with a form of Sm₄Ti₄O₉S₄.", "The magnetic order is undecided, since the lowest states are too close to rank with confidence."]}, "run_times": {"relaxation_and_ground_state": ["r²SCAN single point (21 atoms, 40 k-points, spin-polarised): 5.2 min on 4 vCPUs (Intel Xeon).", "r²SCAN single point, 41 runs (spin-polarised): from 68 s (21 atoms, 135 k-points, light settings) to 48 min (84 atoms, 48 k-points, light settings) on 16 vCPUs (Intel Xeon), summing to 6.0 h.", "r²SCAN single point (42 atoms, 96 k-points, spin-polarised, light settings): 4.9 min on 32 vCPUs (Intel Xeon).", "r²SCAN relaxation, 2 runs (spin-polarised, 10 steps): 15 min (21 atoms, 135 k-points) and 59 min (42 atoms, 80 k-points) on 16 vCPUs (Intel Xeon).", "r²SCAN single point with band energies (42 atoms, 160 k-points, bands at 123 k-points, spin-polarised): 38 min on 16 vCPUs (Intel Xeon).", "r²SCAN single point with density of states (42 atoms, 40 k-points, 320-point k-mesh for the density of states, spin-polarised): 13 min on 16 vCPUs (Intel Xeon).", "r²SCAN+SOC single point with density of states (42 atoms, 40 k-points, 320-point k-mesh for the density of states): 2.9 h on 16 vCPUs (Intel Xeon).", "Together these used 179 vCPU-hours."]}}